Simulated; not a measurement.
{"formula": "FeGa2S4", "space_group": "P-3m1", "property": "a calculation that gave no result", "of": {"calculation": "the electrons' response", "settings": {"functional": "hse06"}}, "method": {"name": "the electrons' response in HSE06, for the crystal as relaxed in r²SCAN+rVV10", "program": "dft"}, "notes": ["The remaining notes are on the crystal's structure and ground state.", "A real form can lie above another if it is made at high pressure or temperature. DFT can also misrank two forms, as r²SCAN puts rutile above anatase, and hcp Co above bcc.", "Without a U, the gap in r²SCAN+rVV10 of a compound with moments on an open d shell can be several times too narrow.", "r²SCAN+rVV10 can choose the wrong magnetic order, or give one to a crystal that really has none."], "caution": "The crystal's structure or ground state is in some doubt; see the notes after the results.", "structure": {"cell": {"a": 3.638, "c": 12.181}, "sites": [["Fe", "1a", 0, 0, 0], ["Ga", "2d", "1/3", "2/3", 0.2864], ["S", "2d", "1/3", "2/3", 0.1059], ["S", "2d", "1/3", "2/3", 0.6305]], "relaxed_in": "r²SCAN+rVV10", "starting_structure": "a measured one from the Crystallography Open Database"}, "ground_state": {"method": "r²SCAN+rVV10", "program": "dft", "energy_above_hull_meV_per_atom": 27, "magnetic_order": "antiferromagnetic"}, "notes_on_the_results": {"notes": ["The electrons, or their response, did not reach self-consistency.", "The remaining notes are on the crystal's structure and ground state.", "The crystal lies 27 meV per atom above another structure of this formula, one from our own calculations in space group P-42m.", "In its magnetic order, a distortion shifts atoms by up to 0.07 Å, which is averaged out in the structure that is given."]}, "run_times": {"this_calculation": ["HSE06 single point (28 atoms, 20 k-points, spin-polarised): 2.9 min on 16 vCPUs (AMD EPYC).", "HSE06 DFPT permittivity and Born charges with their ground state, stopped by an error, 2 runs (28 atoms, 20 k-points, spin-polarised): 43 to 52 min each on 32 vCPUs (AMD EPYC).", "Together these used 51 vCPU-hours."]}}